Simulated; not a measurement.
{"formula": "C10H8CoN14", "space_group": "C2/c", "property": "magnetic ground state among collinear orders", "method": {"name": "r²SCAN+rVV10", "program": "dft", "known_error": "On insulators without a U in our tests, it told rightly whether a magnet has a net moment or is an antiferromagnet in 124 of 135, missed measured ordered moments by 0.4 μB on average, and gave an order to 9 of 22 that really have none. Its competing phases and elements may have used any of our builds. Put on one zero, their energies agreed within 0.13 meV per atom in nine of ten, but about one magnetic run in fifty ended in another state."}, "notes": ["The moments are spins alone, and a site's is that within a sphere whose radius is about 0.4 of its atom's shortest bond.", "A label such as N4 counts that element's sites, in the structure's order.", "Without a U, the gap in r²SCAN+rVV10 of a compound with moments on an open d shell can be several times too narrow."], "caution": "Some of these results are doubtful; see the notes after them.", "structure": {"cell": {"a": 14.563, "b": 8.767, "c": 13.333, "beta": 119.99}, "sites": [["Co", "4c", 0.25, 0.25, 0], ["C", "8f", 0.0297, 0.1154, 0.8939], ["C", "8f", 0.0483, 0.0025, 0.6522], ["C", "8f", 0.0811, 0.1749, 0.4116], ["C", "8f", 0.1307, 0.4212, 0.7561], ["C", "8f", 0.1385, 0.4377, 0.1167], ["N", "8f", 0.0242, 0.143, 0.1448], ["N", "8f", 0.087, 0.4847, 0.6552], ["N", "8f", 0.1101, 0.3207, 0.425], ["N", "8f", 0.1312, 0.076, 0.9446], ["N", "8f", 0.1594, 0.0685, 0.4553], ["N", "8f", 0.1587, 0.3575, 0.8435], ["N", "8f", 0.1754, 0.3667, 0.0719], ["H", "8f", 0.0129, 0.2359, 0.8905], ["H", "8f", 0.0526, 0.401, 0.3945], ["H", "8f", 0.132, 0.033, 0.6972], ["H", "8f", 0.1875, 0.3542, 0.4655]], "relaxed_in": "r²SCAN+rVV10", "starting_structure": "a measured one from the Crystallography Open Database"}, "values": {"magnetic_order": "antiferromagnetic", "kind_of_order_is_decided_in_this_method": false, "net_moment_μB_per_formula_unit": 0.0, "site_moments_μB": {"Co": [2.59, -2.59], "N4": [0.04, -0.04]}, "list_of_orders": [{"order": "the ground state's order (spins opposed in all of the Co–Co pairs at 7.00 Å and all at 7.98 Å)", "energy_meV_per_magnetic_atom": -0.4}, {"order": "spins opposed in none of the Co–Co pairs at 7.00 Å and all at 7.98 Å", "energy_meV_per_magnetic_atom": -0.2}, {"order": "spins opposed in all of the Co–Co pairs at 7.00 Å and half at 7.98 Å", "energy_meV_per_magnetic_atom": -0.2}, {"order": "spins opposed in none of the Co–Co pairs at 7.00 Å and half at 7.98 Å", "energy_meV_per_magnetic_atom": -0.2}, {"order": "parallel spins", "energy_meV_per_magnetic_atom": 0}]}, "ground_state": {"method": "r²SCAN+rVV10", "program": "dft", "energy_above_hull_meV_per_atom": 269}, "notes_on_the_results": {"notes": ["By their coarse meshes of k-points, the list's energies can be several meV off.", "The lowest orders that were compared lie within 1 meV per magnetic atom of each other, so in this method the crystal would order only below about 10 K, if at all, unless other pairs of spins couple more strongly.", "The magnetic order is undecided, since the lowest states are too close to rank with confidence. One of them has a net moment of 3.0 μB per formula unit, and the values are for another. Spins are opposed in all of the Co–Co pairs at 7.00 Å and in all at 7.98 Å. The spins form alternating (001) layers, 5.8 Å apart. With its spins parallel, the net moment is 3.00 μB per formula unit, which counts the spin outside the spheres too.", "This is the lowest state found from eight collinear starts. The list's distances and energies, per Co, are from rougher runs with fewer k-points, on the structure relaxed from parallel spins. With the full k-points, and relaxed only where that promised a gain, this state lies 0.4 meV per Co below parallel spins. Relaxing this order promised next to no gain, so its structure is the one to which the parallel start relaxed. The gap depends on the order: in r²SCAN+rVV10 and on the same k-points, another state, with a net moment of 3.0 μB per formula unit, has a gap that is 0.28 eV narrower. The list leaves out further states, from −0.2 up."]}}